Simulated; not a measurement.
{"formula": "CdSiAs2", "space_group": "P-4m2", "property": "band gap", "method": {"name": "HSE06, without phonons or spin–orbit coupling, but for the values that name the coupling", "program": "dft", "known_error": "In our tests on 27 semiconductors to which it gave under 1 eV, HSE06 missed the measured gap by 0.2 eV on average."}, "notes": ["The change that spin–orbit coupling makes to the gap is from HSE06 made self-consistent with it.", "In our tests on 16 gaps under 4 eV, HSE06 with the coupling was 0.2 eV narrower than measured on average, and it can be 1 eV narrower in an ionic crystal."], "caution": "Some of these results are doubtful; see the notes after them.", "values": {"band_gap_eV": 0.25, "gap_type": "direct", "valence_top_at": "Γ", "conduction_bottom_at": "Γ", "least_direct_gap_eV": 0.25, "band_gap_with_spin_orbit_eV": 0.15, "least_direct_gap_with_spin_orbit_eV": 0.15}, "measured": ["Measured on CdSiAs2 (chalcopyrite, I-42d): band gap 1.55 eV (298 K, direct).", "Measured on CdSiAs2 (I-42d): band gap 1.55 eV.", "Measured on CdSiAs2 (I-42d): band gap 1.6 eV.", "Measured on CdSiAs2 (chalcopyrite, I-42d): band gap 1.6 eV (298 K).", "Measured on CdSiAs2 (chalcopyrite, I-42d): band gap 1.55 eV."], "structure": {"cell": {"a": 3.954, "c": 6.145}, "sites": [["Cd", "1a", 0, 0, 0], ["Si", "1c", 0.5, 0.5, 0.5], ["As", "2g", 0, 0.5, 0.2777]], "relaxed_in": "r²SCAN", "starting_structure": "a calculated one from the Alexandria database"}, "ground_state": {"method": "r²SCAN", "program": "dft", "energy_above_hull_meV_per_atom": 98, "band_gap_eV": 0.0, "magnetic_order": "none"}, "notes_on_the_results": {"notes": ["In so narrow a gap the coupling may have inverted the bands, which this calculation doesn't check.", "The remaining notes are on the crystal's structure and ground state.", "The crystal lies 98 meV per atom above another structure of this formula, one from the Materials Project in space group I-42d.", "The ground state's bands, in r²SCAN, touch or overlap only slightly, and that functional can close a real gap."]}, "run_times": {"this_property": ["HSE06 single point with band energies, 3 runs (4 atoms, 245 k-points, bands at 5 k-points): 16 to 19 s each on 16 vCPUs (AMD EPYC), summing to 53 s.", "r²SCAN+SOC single point with band energies (4 atoms, 294 k-points, with a search for the band edges over many further k-points): 16 s on 16 vCPUs (AMD EPYC).", "HSE06+SOC single point with band energies, 3 runs (4 atoms, 245 k-points): from 87 s (bands at 1 k-point) to 2.6 min (bands at 5 k-points) on 16 vCPUs (AMD EPYC), summing to 6.4 min.", "Together these used 2.0 vCPU-hours."]}}